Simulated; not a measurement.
{"formula": "Pm5Co2O12", "space_group": "C2/m", "property": "magnetic ground state among collinear orders", "method": {"name": "r²SCAN+U (U = 2.3 eV on Co)", "program": "our DFT code", "known_error": "On oxides and halides with a U in our tests, it told rightly whether a magnet has a net moment or is an antiferromagnet in 158 of 184, missed measured ordered moments by 0.3 μB on average, and gave an order to 10 of 11 that really have none. Its competing phases and elements may have used any of our builds. Put on one zero, their energies agreed within 0.13 meV per atom in nine of ten, but about one magnetic run in fifty ended in another state."}, "notes": ["The moments are spins alone, and a site's is that within a sphere whose radius is about 0.4 of its atom's shortest bond.", "A label such as O1 counts that element's sites, in the structure's order.", "Pm is calculated as trivalent, with its 4f electrons held in the core, so their moment and levels are left out. Its PAW file is pslibrary's, regenerated with an added f projector that was set by agreement with VASP."], "caution": "Some of these results are doubtful; see the notes after them.", "structure": {"cell": {"a": 12.493, "b": 5.835, "c": 7.416, "beta": 107.11}, "sites": [["Pm", "2a", 0, 0, 0], ["Pm", "4i", 0.3068, 0, 0.6627], ["Pm", "4i", 0.3086, 0, 0.1455], ["Co", "4h", 0, 0.2436, 0.5], ["O", "4i", 0.0009, 0, 0.665], ["O", "4i", 0.4995, 0, 0.666], ["O", "8j", 0.1538, 0.2495, 0.0788], ["O", "8j", 0.1539, 0.2555, 0.5751]], "relaxed_in": "r²SCAN+U (U = 2.3 eV on Co)", "starting_structure": "a calculated one from the Alexandria database"}, "values": {"magnetic_order_without_4f_moments": "ferromagnetic", "kind_of_order_is_decided_in_this_method": false, "net_moment_without_4f_moments_μB_per_formula_unit": 3.0, "magnetisation_without_4f_moments_T": 0.14, "site_moments_without_4f_moments_μB": {"Co": 1.13, "O1": 0.06, "O2": -0.06, "O4": 0.11}, "spin_polarisation_at_fermi_level_percent_without_4f_moments": -100, "whole_band_gap_of_the_insulating_spin_eV": 1.48, "list_of_orders": [{"order": "parallel spins", "energy_meV_per_magnetic_atom": 0}, {"order": "spins opposed in none of the Co–Co pairs at 2.84 Å, none at 2.99 Å, none at 6.25 Å and all at 7.42 Å", "energy_meV_per_magnetic_atom": 1.1}, {"order": "spins opposed in none of the Co–Co pairs at 2.84 Å, none at 2.99 Å, all at 6.25 Å and none at 7.42 Å", "energy_meV_per_magnetic_atom": 1.6}, {"order": "spins opposed in none of the Co–Co pairs at 2.84 Å, none at 2.99 Å, all at 6.25 Å and all at 7.42 Å", "energy_meV_per_magnetic_atom": 1.7}, {"order": "spins opposed in all of the Co–Co pairs at 2.84 Å, all at 2.99 Å, none at 6.25 Å and none at 7.42 Å", "energy_meV_per_magnetic_atom": 28}]}, "ground_state": {"method": "r²SCAN+U", "program": "our DFT code", "energy_above_hull_meV_per_atom": 52}, "notes_on_the_results": {"notes": ["By their coarse meshes of k-points, the list's energies can be several meV off.", "The polarisation is averaged over about 0.1 eV, and is negative since it favours the minority spin.", "The magnetic order is undecided, since the lowest states are too close to rank with confidence. One of them has opposed spins and no net moment, and the values are for another.", "No state is clearly lower than this one, of those found from 18 collinear starts. The list's distances and energies, per Co, are from rougher runs with fewer k-points, on the structure relaxed from parallel spins. With the full k-points, and relaxed only where that promised a gain, the best other state lies 0.9 meV per Co higher. The list leaves out further states, from +19.8 up.", "The electrons with a U may settle in several states, and this is the lowest that a search found in this cell. A run that starts from free atoms' orbitals, with high parallel spins, ends instead in another metallic state with moments of 2.0 μB. That lies 27 meV per atom above the lowest state that a search of the orbitals finds, with both on a starting guess that a learned potential had relaxed and DFT hadn't.", "It is a half-metal, with its gap in the majority spin.", "The crystal comes out as a metal with its U, which suits insulators: a U favours moments, and an order of charges or orbitals that would open a gap can be missed."]}}